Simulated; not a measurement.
{"formula": "BaSrTi2N4", "space_group": "P4mm", "property": "piezoelectric response", "method": {"name": "r²SCAN, from the Berry phases and stresses of strained cells, the Born charges and the vibrations at Γ, at 0 K", "program": "dft", "known_error": "In our tests of r²SCAN on three crystals like wurtzite, d₃₃ was 2 to 20% from the measured one, and a soft crystal's coefficients, or those whose electrons' and atoms' parts largely cancel, can be much further off."}, "notes": ["The coefficients are the independent ones of one domain, in Voigt's notation, with x along a and y in the plane of a and b. e is for a held strain, and d for a free crystal. Both change sign in the inverted crystal.", "The remaining notes are on the crystal's structure and ground state.", "The gap in r²SCAN is typically 20 to 30% too narrow, by our tests."], "values": {"largest_longitudinal_e_C_per_m2": 1.05, "largest_longitudinal_d_pC_per_N": 10.0, "largest_shear_d_pC_per_N": 11.9, "size_of_hydrostatic_d_pC_per_N": 4.3, "largest_longitudinal_g_mV_m_per_N": 48.5, "largest_thickness_coupling_k2_percent": 3.8, "largest_shear_thickness_coupling_k2_percent": 3.7, "largest_clamped_film_e31f_C_per_m2": 0.79, "largest_harvesting_figure_GPa": 3.0, "e_C_per_m2": {"e15": -0.41, "e31": -0.27, "e33": 1.05}, "d_pC_per_N": {"d15": -9.1, "d31": -2.8, "d33": 10.0}, "elastic_constants_GPa": {"C11": 196, "C12": 149, "C13": 70.2, "C33": 145, "C44": 44.9, "C66": 131}}, "structure": {"cell": {"a": 3.935, "c": 7.887}, "sites": [["Ba", "1a", 0, 0, 0], ["Sr", "1b", 0.5, 0.5, 0.3329], ["Ti", "1a", 0, 0, 0.5777], ["Ti", "1b", 0.5, 0.5, 0.743], ["N", "1a", 0, 0, 0.3464], ["N", "1b", 0.5, 0.5, 0.973], ["N", "2c", 0.5, 0, 0.6579]], "relaxed_in": "r²SCAN", "starting_structure": "a calculated one from the Open Quantum Materials Database"}, "ground_state": {"method": "r²SCAN", "program": "dft", "energy_above_hull_meV_per_atom": 14, "magnetic_order": "none"}, "notes_on_the_results": {"notes": ["The longitudinal e is largest in size along c, at +1.05 C/m². Of that, −0.07 comes from the electrons with the atoms held, and +1.12 from the atoms' shifts, to which the vibration at 128 cm⁻¹ (57% Sr, 23% N and 20% Ti, by kinetic energy) gives +1.09.", "A plate's most nearly longitudinal thickness vibration has a coupling k² of up to 3.8%, with the plate's normal along c. Along it, the static permittivity with the cell held is 21.8, and the stiffness against stretching is 145 GPa. A shear thickness vibration's k² is up to 3.7%, with the normal along (x, y, z) = (0.48, 0.00, 0.87). Its motion is along (x, y, z) = (0.84, 0.00, −0.54), with an e of 0.63 C/m² in size and a stiffness at zero field of 48.1 GPa. The static permittivity along that normal is 24.2.", "In a film that its substrate holds in the plane, the transverse coefficient e₃₁,f, which is the charge on its faces for a stretch in the plane, is up to 0.79 C/m² in size, with the film's normal along (x, y, z) = (0.85, 0.00, 0.53). With that normal, e₃₁,f is +0.79 C/m² for a stretch along (x, y, z) = (−0.53, 0.00, 0.85), against +0.12 for one across that. Of the +0.79, −0.04 comes from the electrons with the atoms held, and +0.83 from the atoms' shifts, to which the vibration at 124 cm⁻¹ (36% Ti, 24% N, 23% Sr and 17% Ba, by kinetic energy) gives +0.47. The harvesting figure e₃₁,f²/ε is up to 3.0 GPa, with the normal along c, where e₃₁,f is 0.78 C/m² in size and the film's relative permittivity is 22.7.", "In size, the largest longitudinal d is 10.0 pC/N, along c. The largest voltage coefficient g of a plate with electrodes on its faces, which is d over the free crystal's permittivity, both along its normal, is 48.5 mV m/N, along c. The largest shear coefficient of any cut is 11.9 pC/N in size, with the field along any direction 31° from c, and the shear in a plane that contains the field. The hydrostatic coefficient, which is the polarisation that an equal pressure on all sides gives, is 4.3 pC/N in size. For a field along the polar axis, in whichever sense gives the larger result, the least of the three principal strain coefficients is −2.8 pC/N."]}, "run_times": {"this_property": ["r²SCAN DFPT Γ-point phonons, permittivity and Born charges with their ground state (8 atoms, 192 k-points, further k-points of its own for the field's response): 21 s on 16 vCPUs (AMD EPYC).", "r²SCAN single point with Berry-phase polarisation, 5 runs (8 atoms, 405 k-points): 20 to 58 s each on 4 vCPUs (Intel Xeon), summing to 3.4 min.", "Together these used 19 vCPU-minutes."]}}